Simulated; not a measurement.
{"formula": "GaS", "space_group": "P6_3/mmc", "property": "effective masses", "method": {"name": "r²SCAN+rVV10 without spin–orbit coupling or phonons, as the bare bands' conductivity masses, averaged over each edge's carriers at 300 K", "program": "The DFT code and BoltzTraP2 26.3.1", "known_error": "In our tests against HSE06 with spin–orbit coupling, r²SCAN's mean masses were 8% off for the electrons of 12 semiconductors and 13% off for the holes of nine, which were mostly too light."}, "notes": ["A carrier's mass is the harmonic mean over directions.", "The distance to the next band is the least at one k-point, among the states within 0.1 eV of the edge.", "The remaining notes are on the crystal's structure and ground state.", "The gap in r²SCAN+rVV10 is typically 20 to 30% too narrow, by our tests."], "values": {"electron_mass_mₑ": 0.53, "electron_masses_by_direction_mₑ": {"in the ab plane": 0.48, "along c": 0.69}, "electron_density_of_states_mass_mₑ": 1.7, "effective_density_of_conduction_states_at_300_K_per_cm3": 5.7e+19, "conduction_bottom_at": "M", "distance_to_the_next_conduction_band_eV": 0.23, "hole_mass_mₑ": 0.54, "hole_masses_by_direction_mₑ": {"in the ab plane": 2.5, "along c": 0.21}, "hole_density_of_states_mass_mₑ": 1.2, "effective_density_of_valence_states_at_300_K_per_cm3": 3.1e+19, "valence_top_at": "Γ", "distance_to_the_next_valence_band_eV": 1.01}, "structure": {"cell": {"a": 3.579, "c": 15.565}, "sites": [["Ga", "4f", "1/3", "2/3", 0.1717], ["S", "4f", "1/3", "2/3", 0.6029]], "relaxed_in": "r²SCAN+rVV10", "starting_structure": "a measured one from the Crystallography Open Database"}, "ground_state": {"method": "r²SCAN+rVV10", "program": "dft", "energy_above_hull_meV_per_atom": 0, "magnetic_order": "none"}, "run_times": {"this_property": ["r²SCAN+rVV10 single point with band energies (8 atoms, 98 k-points, bands at 38 k-points): 5 s on 4 vCPUs (AMD EPYC).", "r²SCAN+rVV10 single point with band energies, 5 runs (8 atoms, 98 k-points): from 4 s (bands at 155 k-points) to 14 s (bands at 320 k-points) on 16 vCPUs, summing to 44 s.", "BoltzTraP2, band interpolation and Boltzmann transport (8 atoms, 4 bands, 552 irreducible k-points): 35 s on 4 vCPUs (Intel Xeon).", "Together these used 14 vCPU-minutes."]}}